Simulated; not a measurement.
{"formula": "Mg2Cr3O8", "space_group": "P-1", "property": "Bader charges", "method": {"name": "r²SCAN+U (U = 1 eV on Cr), with Bader's analysis of the density", "program": "our DFT code", "known_error": "In our tests on over 100 crystals, our DFT code's and VASP's mean charges of an element differed by 0.01 e in the median, and by about 0.3 e at most, in perchlorates, where our DFT code's match a calculation with all the electrons."}, "notes": ["Sites are numbered by element in the order of the structure's list, and are given only where an element's atoms differ by 0.05 e or more.", "A Bader charge is not an oxidation state: in a salt it's usually smaller, and in an alloy it also counts how the atoms share the space.", "Our own script averages the atoms' charges, and gives any maximum of the density on a bond between two like atoms of a non-metal or metalloid to those atoms.", "The remaining notes are on the crystal's structure and ground state.", "r²SCAN+U can choose the wrong magnetic order, or give one to a crystal that really has none.", "With a U, an order of the d orbitals can distort a crystal far more than it really does."], "caution": "The crystal's structure or ground state is in some doubt; see the notes after the results.", "values": {"mean_charges_e": {"Mg": 1.77, "Cr": 2.06, "O": -1.22}, "charges_of_unlike_sites_e": {"O1": -1.16, "O2": -1.29, "O3": -1.26, "O4": -1.15}, "mean_basin_volumes_Å3": {"Mg": 5.0, "Cr": 6.8, "O": 12.9}}, "structure": {"cell": {"a": 4.902, "b": 5.647, "c": 5.796, "alpha": 111.83, "beta": 91.23, "gamma": 113.61}, "sites": [["Mg", "2i", 0.1871, 0.4284, 0.6692], ["Cr", "1a", 0, 0, 0], ["Cr", "2i", 0.4986, 0.978, 0.2538], ["O", "2i", 0.076, 0.7985, 0.1584], ["O", "2i", 0.0869, 0.7681, 0.6884], ["O", "2i", 0.4409, 0.2204, 0.0841], ["O", "2i", 0.4586, 0.2205, 0.5828]], "relaxed_in": "r²SCAN+U (U = 1 eV on Cr)", "starting_structure": "a calculated one from the Alexandria database"}, "ground_state": {"method": "r²SCAN+U", "program": "our DFT code", "energy_above_hull_meV_per_atom": 88, "magnetic_order": "ferromagnetic", "kind_of_order_is_decided_in_this_method": false}, "notes_on_the_results": {"notes": ["The remaining notes are on the crystal's structure and ground state.", "The crystal's relaxation began in space group C2/m with 13 atoms in the primitive cell, and didn't keep that symmetry.", "Another structure of this formula, one from the Materials Project in space group P6_3mc, lies 16 meV per atom below the crystal.", "The magnetic order is undecided, since the lowest states are too close to rank with confidence.", "The gap depends on the order: in r²SCAN+U and on the same k-points, another state, with opposed spins and no net moment, has a gap that is 0.19 eV wider.", "In our tests on oxides of tetravalent or pentavalent Cr, so narrow a gap in r²SCAN with a U was typically a quarter of HSE06's. So it may be several times too narrow, though the only one that we could set against measurement was too wide."]}, "run_times": {"this_property": ["Our DFT code, r²SCAN+U single point with Bader charges (13 atoms, 336 k-points, spin-polarised): 39 s on 16 vCPUs (AMD EPYC)."]}}